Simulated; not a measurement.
{"formula": "Mn2CoAl", "space_group": "F-43m", "property": "orbital make-up of the electronic states", "method": {"name": "r²SCAN, with Löwdin's projections of the states", "program": "our DFT code", "known_error": "In our tests on 61 crystals, our DFT code and VASP agreed within 0.05 eV on a centre and 1 point on a share nine times in ten, but another choice of orbitals often changes a share by 10 to 60% of itself, and typically moves a centre by 0.1 eV, or by 0.3 for an early metal's d and 0.7 for a metal's p."}, "notes": ["Our DFT code projects the states on free atoms' orbitals, made orthogonal by Löwdin's method, and our own script averages over energy, so counts and shares are approximate.", "A shell's centre is the mean energy of the middle 80% of its filled states, over all its element's atoms, and its marks are the means around their 10% and 90% points. Its count includes its share of the bonds, so a formally empty shell has one too.", "Energies are from the Fermi level, and states are counted down to −12 eV, or −17 for Al 3p. A shell may have gaps between its marks, so its centre is a mean and needn't be a level. Weight in a distant band can pull a mark far out, and the centre too.", "Densities of states are of both spins, and are converged to about 5%, except beside narrow peaks and in dips. Those at the Fermi level are averaged over about 0.1 eV, so beside a steep edge they take in its tail.", "The rest of the states lies in shells that aren't named, such as most elements' outer s, or in no orbital, as between the atoms. Most metals' empty p shells aren't projected on, so their neighbours' counts and shares take in part of that weight.", "The remaining notes are on the crystal's structure and ground state.", "A real form can lie above another if it is made at high pressure or temperature. DFT can also misrank two forms, as r²SCAN puts rutile above anatase, and hcp Co above bcc.", "r²SCAN puts the magnetic metals Cr, Fe and Co too low in energy beside many of their compounds, so one that has been made can seem unstable, most of all where that element is among its competing phases.", "r²SCAN can give a metal moments that are too large, or that the real one lacks, and can choose the wrong order.", "r²SCAN's large moments on Mn made several metals' volumes over 5% too large in our tests."], "caution": "The crystal's structure or ground state is in some doubt; see the notes after the results.", "structure": {"cell": {"a": 5.837}, "sites": [["Mn", "4a", 0, 0, 0], ["Mn", "4c", 0.25, 0.25, 0.25], ["Co", "4b", 0.5, 0.5, 0.5], ["Al", "4d", 0.75, 0.75, 0.75]], "relaxed_in": "r²SCAN", "starting_structure": "a calculated one from the Materials Project"}, "values": {"filled_shells": {"Mn 3d": {"electrons_per_atom": 5.7, "centre_eV": -3.05, "lower_mark_eV": -4.7, "upper_mark_eV": -1.1}, "Co 3d": {"electrons_per_atom": 7.9, "centre_eV": -2.38, "lower_mark_eV": -4.3, "upper_mark_eV": -1.2}, "Al 3p": {"electrons_per_atom": 2.8, "centre_eV": -3.71, "lower_mark_eV": -6.5, "upper_mark_eV": -1.2}}, "states_at_the_fermi_level_per_eV_per_atom": 0.22, "mean_states_per_eV_per_atom_in_ranges_from_the_fermi_level": {"−1.5 to 0 eV": 0.74, "−0.3 to 0 eV": 0.23, "0 to 0.3 eV": 0.25, "0 to 1.5 eV": 0.83}, "shares_at_the_fermi_level_percent": {"Mn 3d": 66, "Co 3d": 20, "Al 3p": 6, "the rest": 8}, "states_at_the_fermi_level_per_eV_per_atom_of_its_element": {"Mn 3d": 0.29, "Co 3d": 0.18, "Al 3p": 0.052}}, "ground_state": {"method": "r²SCAN", "program": "our DFT code", "energy_above_hull_meV_per_atom": 29, "magnetic_order": "ferrimagnetic"}, "notes_on_the_results": {"notes": ["Within 1.5 eV of the Fermi level the density of states, per eV and atom and averaged over about 0.1 eV, is highest (1.68) at −1.30 eV. It stays above half of that from −2.38 to −1.02 eV. Within 1.5 eV of the Fermi level it is lowest (0.21) at +0.05 eV.", "The remaining notes are on the crystal's structure and ground state.", "The crystal lies 29 meV per atom above another structure of this formula, one from our own calculations in space group Fm-3m."]}, "run_times": {"this_property": ["Our DFT code, r²SCAN single point with density of states (4 atoms, 11×11×11 k-mesh, 19×19×19 k-mesh for the density of states, spin-polarised): 29 s on 4 vCPUs (AMD EPYC)."]}}